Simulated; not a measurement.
{"formula": "Ca3Mg3In2Ga", "space_group": "P-62m", "property": "orbital make-up of the electronic states", "method": {"name": "r²SCAN, with Löwdin's projections of the states", "program": "our DFT code", "known_error": "In our tests on 61 crystals, our DFT code and VASP agreed within 0.05 eV on a centre and 1 point on a share nine times in ten, but another choice of orbitals often changes a share by 10 to 60% of itself, and typically moves a centre by 0.1 eV, or by 0.3 for an early metal's d and 0.7 for a metal's p."}, "notes": ["Our DFT code projects the states on free atoms' orbitals, made orthogonal by Löwdin's method, and our own script averages over energy, so counts and shares are approximate.", "A shell's centre is the mean energy of the middle 80% of its filled states, over all its element's atoms, and its marks are the means around their 10% and 90% points. Its count includes its share of the bonds, so a formally empty shell has one too.", "Energies are from the Fermi level, and states are counted down to −17 eV. A shell may have gaps between its marks, so its centre is a mean and needn't be a level. Weight in a distant band can pull a mark far out, and the centre too.", "Densities of states are of both spins, and are converged to about 5%, except beside narrow peaks and in dips. Those at the Fermi level are averaged over about 0.1 eV, so beside a steep edge they take in its tail.", "The rest of the states lies in shells that aren't named, such as most elements' outer s, or in no orbital, as between the atoms. Most metals' empty p shells aren't projected on, so their neighbours' counts and shares take in part of that weight.", "The empty d shell of Ca is projected on for the shares, and not for the counts.", "The d shell of Ca is wide enough to take in part of the neighbours' states, so its weight at the Fermi level can be too high.", "These states are calculated without spin–orbit coupling, which would split In 5p."], "values": {"filled_shells": {"In 5s": {"electrons_per_atom": 1.6, "centre_eV": -5.36, "lower_mark_eV": -6.3, "upper_mark_eV": -2.4}, "In 5p": {"electrons_per_atom": 3.4, "centre_eV": -1.31, "lower_mark_eV": -3.1, "upper_mark_eV": -0.2}, "Ga 4s": {"electrons_per_atom": 1.6, "centre_eV": -6.06, "lower_mark_eV": -7.3, "upper_mark_eV": -2.4}, "Ga 4p": {"electrons_per_atom": 3.8, "centre_eV": -1.63, "lower_mark_eV": -3.6, "upper_mark_eV": -0.3}}, "states_at_the_fermi_level_per_eV_per_atom": 0.61, "mean_states_per_eV_per_atom_in_ranges_from_the_fermi_level": {"−1.5 to 0 eV": 0.59, "−0.3 to 0 eV": 0.63, "0 to 0.3 eV": 0.49, "0 to 1.5 eV": 0.4}, "shares_at_the_fermi_level_percent": {"In 5p": 42, "Ca 3d": 27, "Ga 4p": 20, "In 5s": 1, "the rest": 10}, "states_at_the_fermi_level_per_eV_per_atom_of_its_element": {"Ca 3d": 0.5, "In 5s": 0.019, "In 5p": 1.15, "Ga 4s": 0.021, "Ga 4p": 1.12}}, "structure": {"cell": {"a": 7.953, "c": 4.324}, "sites": [["Ca", "3f", 0.4052, 0, 0], ["Mg", "3g", 0.7637, 0, 0.5], ["In", "2d", "1/3", "2/3", 0.5], ["Ga", "1a", 0, 0, 0]], "relaxed_in": "r²SCAN", "starting_structure": "a calculated one from the Open Quantum Materials Database"}, "ground_state": {"method": "r²SCAN", "program": "our DFT code", "energy_above_hull_meV_per_atom": 0, "magnetic_order": "none"}, "notes_on_the_results": {"notes": ["Within 1.5 eV of the Fermi level the density of states, per eV and atom and averaged over about 0.1 eV, is highest (0.73) at −0.40 eV. It stays above half of that from −1.78 to +0.28 eV, which reaches beyond those 1.5 eV. Within 1.5 eV of the Fermi level it is lowest (0.15) at +0.75 eV."]}, "run_times": {"this_property": ["Our DFT code, r²SCAN single point with density of states, 2 runs (9 atoms, 200 k-points, 1,500-point k-mesh for the density of states): 20 to 23 s each on 16 vCPUs (AMD EPYC).", "Of these, the runs added for the analysis of the shells (methods run: r²SCAN) used 5.3 vCPU-minutes.", "Of these, the runs added for the analysis of the Fermi level (methods run: r²SCAN) used 6.1 vCPU-minutes.", "A calculation may also rest on runs that weren't added for it."]}}